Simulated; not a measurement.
{"formula": "Pt5AlP", "space_group": "P4/mmm", "property": "relaxed structure and formation energy", "method": {"name": "r²SCAN", "program": "our DFT code", "known_error": "On alloys and other crystals with few anions or none in our tests, it missed measured formation enthalpies by 0.05 eV per atom and volumes by 1.5% on average."}, "notes": ["A learned potential took the relaxation's first steps, and DFT finished it. No distortion of lower symmetry was looked for, except any that an order of spins or orbitals brings, so the crystal may be unstable against one.", "The values with spin–orbit coupling rest on a further run, with no atom moved. All the others leave it out. In our tests on six compounds, our DFT code and VASP differed by 0.01 eV per atom on average in the coupling's effect on the formation energy.", "The hull is built from a list of measured and predicted phases of these elements, in the same method. Most of those were relaxed by a learned potential and then loosely by DFT, which in a few left the potential's cell as it was.", "In our tests the cohesive energies of 22 transition metals missed by 0.4 eV per atom on average, and a compound carries its elements' errors in proportion.", "The states at the Fermi level are averaged over about 0.1 eV.", "A label such as Pt1 counts that element's sites, in the structure's order.", "Our list of phases has no other structure of this formula, so none was compared."], "values": {"formation_energy_eV_per_atom": -0.661, "energy_above_hull_meV_per_atom": 0, "cohesive_energy_eV_per_atom": 5.72, "band_gap_eV": 0.0, "states_at_fermi_level_per_eV_per_atom": 0.12, "unenhanced_sommerfeld_coefficient_mJ_per_K2_per_mol_of_atoms": 0.29, "density_g_per_cm3": 16.4, "volume_Å3_per_atom": 14.95, "magnetic_order": "none", "formation_energy_with_spin_orbit_eV_per_atom": -0.62, "band_gap_with_spin_orbit_eV": 0.0, "states_at_fermi_level_with_spin_orbit_per_eV_per_atom": 0.13, "dimensions_of_bonding": 3, "is_polar": false, "nearest_neighbours_Å": {"Pt–P": 2.44, "Pt–Al": 2.77}, "neighbours": {"Pt1": "4 Al at 2.77 Å and 8 Pt at 2.77 Å [cuboctahedron]", "Pt2": "2 P at 2.44 Å (107° apart), 7 Pt (6 at 2.77 and 1 at 2.90 Å) and 2 Al at 2.77 Å", "Al": "12 Pt at 2.77 Å [cuboctahedron]", "P": "8 Pt at 2.44 Å [PPt₈ cube]"}, "shortest_distances_of_other_pairs_Å": {"Al–Al": 3.91}, "lowest_mixture_of_other_formulas": [{"formula": "Pt3Al", "space_group": "P4/mbm", "share_of_atoms": 0.571, "formation_energy_eV_per_atom": -0.736, "structure_is_from": "the Materials Project"}, {"formula": "Pt5P2", "space_group": "C2/c", "share_of_atoms": 0.375, "formation_energy_eV_per_atom": -0.445, "structure_is_from": "the Materials Project"}, {"formula": "PtP2", "space_group": "Pa-3", "share_of_atoms": 0.054, "formation_energy_eV_per_atom": -0.794, "structure_is_from": "the Materials Project"}], "energy_above_that_mixture_meV_per_atom": -31}, "structure": {"cell": {"a": 3.915, "c": 6.829}, "sites": [["Pt", "1a", 0, 0, 0], ["Pt", "4i", 0, 0.5, 0.2873], ["Al", "1c", 0.5, 0.5, 0], ["P", "1b", 0, 0, 0.5]], "relaxed_in": "r²SCAN", "before_relaxation": {"source": "a calculated one from the Materials Project", "space_group": "P4/mmm", "cell": {"a": 3.918, "c": 6.829}, "sites": [["Pt", "1a", 0, 0, 0], ["Pt", "4i", 0, 0.5, 0.2871], ["Al", "1c", 0.5, 0.5, 0], ["P", "1b", 0, 0, 0.5]]}}, "notes_on_the_results": {"notes": ["The formation energy is relative to fcc Pt, fcc Al and black P (measured enthalpies start from red P or else from white P, which lies higher).", "The relaxed crystal is itself among the listed phases, one from the Materials Project, and the Materials Project or the COD lists a sample in its space group.", "No lower state came from starting with parallel spins.", "Its electrons could fill whole bands, but these overlap the next by at least 1.26 eV."]}, "run_times": {"relaxation_and_ground_state": ["Our DFT code, r²SCAN single point, 5 runs (7 atoms): from 3 s (294 k-points, light settings) to 17 s (294 k-points, spin-polarised, light settings) on 4 vCPUs (Intel Xeon), summing to 64 s.", "Our DFT code, r²SCAN relaxation (7 atoms, 384 k-points, 4 steps): 33 s on 4 vCPUs (Intel Xeon).", "Our DFT code, r²SCAN single point with band energies (7 atoms, 392 k-points, bands at 205 k-points): 27 s on 4 vCPUs (Intel Xeon).", "Our DFT code, r²SCAN single point with density of states (7 atoms, 216 k-points, 1,728-point k-mesh for the density of states): 18 s on 4 vCPUs (Intel Xeon).", "Our DFT code, r²SCAN+SOC single point with density of states (7 atoms, 216 k-points, 1,728-point k-mesh for the density of states): 45 s on 16 vCPUs (Intel Xeon).", "Together these used 21 vCPU-minutes."]}}